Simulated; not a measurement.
{"step": "SiCl4* → SiCl3* + Cl*", "covered_by": "Cl*, 10 in the cell, or 8.1 a nm²", "face": "tetragonal MoSi₂(112)", "about": "Part of a network of reactions for the thermal atomic layer deposition of MoSi2 on itself. The slab was cut from the crystal at rev-vdW-DF2's lattice (a = 3.215, c = 7.867 Å), and is 8.3 Å thick, with its lowest 57% of atoms held and Si outermost. In rev-vdW-DF2 it had the lowest surface energy of 19 endings of 9 low-index faces that aren't polar, each in its smallest cell, at chemical potentials midway between those of the film's equilibria with its two neighbouring solids. In rev-vdW-DF2's tests of this slab with Cl, CO and an adatom, a finer k-mesh than the energies' moved an energy of adsorption by up to 0.02 eV (1.8%), a wider cell (where the site was the same) by 0.03 eV (2.3%), and more held layers by 0.09 eV (7.4%), where the percentages are of those energies' mean size. Its outer atoms shift off their symmetric places, in patterns that lie within 0.02 eV a cell of one another. The film is taken to be this form of the crystal, though it may grow in another, or be amorphous.", "method": "Plane-wave PAW DFT in our DFT code. rev-vdW-DF2 made the structures and vibrations, from starts that learned potentials proposed, and r²SCAN+rVV10, optB88-vdW and RPBE are single points on those structures. optB88-vdW is close kin to rev-vdW-DF2, so their agreement shows little. RPBE has no dispersion, so it binds large fragments too weakly, to the slab and to each other. A star marks what is adsorbed. Energies are electronic, with no zero-point energy unless they say so. PET-MAD ran with D3 dispersion. The slab is Mo24Si60, with its lowest 48 atoms held, in a cell of 1.24 nm² by 27.5 Å, with a dipole correction. Its k-mesh is 2×2 shifted for structures and 3×3 for energies, which are extrapolated from a Gaussian smearing of 0.2 eV. Each energy had a search for lower electronic states. rev-vdW-DF2's also tested for a magnet, and the other methods have spin only where it found one. In a bond or a structure the slab's atoms are marked (s) and the layer's (l), and z is from the slab's highest atom under the layer alone. Atoms count as bonded within 1.22 times the sum of their covalent radii plus 0.1 Å, and hollows of different stacking aren't told apart. Wavenumbers are with the slab held still, so by the reduced mass the stretch of a bond to one of its atoms is too low, by up to about half where that atom is much the lighter. The layer is held still too, so the stretch of a heavy atom's bond to one of its light atoms can be several times too low. The layer's copies are spectators, and whatever the equation names is added to them. Every structure has that same count, which stay whole on the slab but are arranged anew, and its energy is taken against the layer alone, as its own search arranged it, which needn't be the lowest way. What is added can squeeze the spectators into the rest of a small cell, which can cost more than on a wide face at this coverage. Only a metal atom that is added, bare or in a complex, may bond to spectators, and not if one of its ligands is their like. Any other bond to one counts as another species, and so as another step. Whether such a layer would form, or last at a process's temperature, isn't tested here. Each reactant and product is at its lowest found, in a cell of its own with the whole layer. But SiCl4* was sought by landing the free molecule, so a lower form may lie behind a barrier. A path may pass through such a form, and the values still count from the given one.", "the_layer_alone_in_rev-vdW-DF2": {"copies_by_their_bonds": {"Cl to 1 Si": 7, "Cl to 1 Mo and 1 Si": 3}, "it_rebuilds_the_face": "It moves atoms of the slab by up to about 1.3 Å."}, "search": "The learned potential PET-MAD began 18 scans and 40 guesses with the bonds half made, tried tops in 96 further arrangements of the spectators, and refined the lowest. DFT tried 2 of its lowest paths, and a lower one may exist. Moves between sites, of the spectators too, are taken to be faster than the step.", "known_errors": ["Against 15 barriers of small molecules on Ru, Rh, Ir and NiAl, derived from measurements (three are those of functionals that match molecular beams, one of them RPBE), the mean absolute error was 0.41 eV (46% of the mean size) in rev-vdW-DF2, 0.50 (55%) in r²SCAN+rVV10, 0.35 (39%) in optB88-vdW and 0.16 (18%) in RPBE. On average rev-vdW-DF2 put the 7 from the gas 0.56 eV (77%) too low, the 5 splittings on the surface 0.29 eV (31%) too low and the 3 recombinations 0.28 eV (22%) too high. In rev-vdW-DF2, 29 differences between them of over 0.2 eV (0.87 on average) were 58% off, and 86% had the right sign. So rev-vdW-DF2 missed our pass mark (0.2 eV and 25%, with differences under 50% off and 85% right in sign). RPBE met it. Trends between faces are barely tested. No measured case had a halogen, a precursor or a large ligand, or was on Mo or a silicide.", "That check is of clean faces. Among spectators only two values were checked, water's binding among O on Ru and CO's barrier to burning among O on Rh (with 0.44 of a layer, against the measured 0.5), and the mean absolute error was 0.18 eV (20% of the mean size) in rev-vdW-DF2, 0.33 (37%) in r²SCAN+rVV10, 0.18 (21%) in optB88-vdW and 0.27 (30%) in RPBE. These are too few for a pass.", "A lower arrangement may exist. A fragment that is no step's reactant has seldom had such a start.", "Of 161 random states and tops on covered faces, a search twice as long from another seed found one lower by over 0.1 eV for 29 (18%), by 1.12 eV at most, and only a higher one for 25. It found one for 1 of the 2 that had none.", "In 14 random cases with no spin in the narrower cells, VASP's r²SCAN+rVV10 gave the saddles' heights over their two ends within 0.008 eV of this program's on average (1.0% of their mean size), and 0.04 eV at worst."], "outcome": "The top is a saddle that was converged on DFT's forces, with a negative curvature along its mode. DFT relaxations from its two sides gave the structures before and after it. Those could stop at 0.05 eV/Å, so either may be a shelf and no true minimum. The saddle's mode hardly changes the reacting Si–Cl distance, so it's mainly another motion, such as a turn, a slide or an approach to the slab.", "top_above_the_reactants_eV": {"covered": {"rev-vdW-DF2": 2.48, "r²SCAN+rVV10": 2.74, "optB88-vdW": 2.5, "RPBE": 3.71, "range": "1.23 eV, 43% of their mean size (0.26 eV without RPBE)"}, "clean": {"r²SCAN+rVV10": 0.95, "optB88-vdW": 0.87, "RPBE": 1.13}}, "top_above_the_free_molecule_eV": {"covered": {"rev-vdW-DF2": 2.12, "r²SCAN+rVV10": 2.37, "optB88-vdW": 1.99, "RPBE": 3.88, "range": "1.89 eV, 73% of their mean size (0.38 eV without RPBE)", "signs": "agree"}, "clean": {"r²SCAN+rVV10": 0.53, "optB88-vdW": 0.36, "RPBE": 1.36}}, "rise_of_the_top_from_the_clean_face_eV": {"r²SCAN+rVV10": 1.85, "optB88-vdW": 1.64, "RPBE": 2.53, "signs": "agree"}, "rates": {"about": "By transition-state theory, at kT/h over the highest in free energy of the top and the two sides, with no tunnelling, diffusion or count of equivalent paths. Where two fragments meet, a constant is per site, and is to be multiplied by both coverages. The adsorbate's atoms vibrate harmonically on a rigid slab, with imaginary modes and those under 50 cm⁻¹ raised to that, which understates the entropy of what is loosely bound. They leave out the layer's own vibrations and the entropy of its arrangements. The products apart have no energy here, so no rise to them is counted.", "°C": [200, 300, 400], "forward": {"rev-vdW-DF2_zero_point_change_to_the_top_eV": -0.03, "rev-vdW-DF2_prefactor_over_the_top_at_300_°C_per_s": "7.1e+11", "log10_rate_constant_per_s": {"rev-vdW-DF2": [-14.3, -9.7, -6.5], "r²SCAN+rVV10": [-17.1, -12.0, -8.4], "optB88-vdW": [-14.5, -9.9, -6.6], "RPBE": [-27.4, -20.5, -15.7], "range": [13.1, 10.8, 9.2], "range_without_RPBE": [2.8, 2.3, 1.9]}}, "from_the_gas": {"about": "Of an ideal gas that is trapped at every collision, and then either leaves or takes this step, on 15 sites a nm². It assumes a free way to where the path begins, which may be a ready hole in the layer, so the real chance may be orders of magnitude lower.", "collisions_per_site_and_s_at_10_Pa": [6200.0, 5600.0, 5200.0], "log10_chance_per_collision_if_the_way_in_is_free": {"rev-vdW-DF2": [-26.7, -22.6, -19.7], "r²SCAN+rVV10": [-29.5, -24.9, -21.6], "optB88-vdW": [-25.4, -21.5, -18.8], "RPBE": [-45.6, -38.2, -32.9], "range": [20.2, 16.7, 14.1], "range_without_RPBE": [4.1, 3.4, 2.8]}}}, "in_rev-vdW-DF2": {"apart": {"SiCl4*": "it lies clear of the slab", "Cl*": "Cl to 1 Si"}, "along_the_path": {"before": {"eV_against_the_top_on_the_structures_mesh": -1.43, "parting_Si2–Cl5_Å": 2.05, "bonded": "no bond to the slab"}, "top": {"eV_against_the_top_on_the_structures_mesh": 0.0, "parting_Si2–Cl5_Å": 3.39, "bonded": "Cl to 1 Si"}, "after": {"eV_against_the_top_on_the_structures_mesh": -0.21, "parting_Si2–Cl5_Å": 3.46, "bonded": "Si to 1 Si; Cl to 1 Si"}}, "at_the_top": {"bonds_to_the_slab_Å": {"Cl5–Si(s)": [2.09]}, "own_bonds_Å": {"Cl1–Si2": 2.1, "Si2–Cl3": 2.09, "Si2–Cl4": 2.1}, "bader_charge_e": -0.87, "bader_charges_e": {"Cl1": -0.7, "Si2": 1.91, "Cl3": -0.69, "Cl4": -0.7, "Cl5": -0.7}, "work_function_eV": {"the_layer_alone": 5.7, "with_it": 6.19}, "wavenumbers_cm-1": "27 48 61 63 99 104 113 120 172 177 222 330 403 480 494", "to_the_nearest_spectators_Å": ["Cl4–Cl(l) 3.14", "Cl1–Cl(l) 3.18", "Cl3–Cl(l) 3.22"], "structure_Å": "Cl1 0.00 0.00 3.28; Si2 -0.60 1.83 2.45; Cl3 0.52 3.19 3.57; Cl4 -2.52 2.04 3.25; Cl5 2.59 1.36 1.37; Si(s) 2.24 1.74 -0.65; Cl(l) -3.56 2.55 0.33; Cl(l) -0.30 -0.80 0.22; Cl(l) 2.06 4.76 1.20"}}, "notes": ["In RPBE the reactant lies above the free molecule at this structure, so barriers and rates from that state mean little there."], "doubts": ["Some of these results are doubtful; see the notes after them."], "notes_on_the_results": {"doubts": ["SiCl4*, with the layer, moves an atom of the slab by about 1.35 Å, so it doesn't simply lie on the face as that was cut.", "Cl*, with the layer, moves an atom of the slab by about 1.34 Å, so it doesn't simply lie on the face as that was cut.", "On a rigid slab the saddle has no imaginary mode, so its lowest one is left out of the rates.", "The top, with the layer, moves an atom of the slab by about 1.4 Å, so it doesn't simply lie on the face as that was cut."]}, "run_times": ["a search for a fragment's layers with the learned potential PET-MAD (102 atoms): 1,778 s on 16 vCPUs (AMD EPYC).", "anneals by molecular dynamics, and relaxations with a learned potential, and not DFT (94 atoms): 93 s on one shared H100.", "relaxations with a learned potential, and not DFT (94 atoms): 1 s on one shared H100.", "rev-vdW-DF2 relaxation of a slab in our DFT code, 5 runs (94 atoms): 45 to 266 s each on 16 vCPUs (AMD EPYC, Intel Xeon).", "rev-vdW-DF2 single point on a slab in our DFT code, with a search for lower electronic states, 4 runs (94 to 99 atoms): 84 to 444 s each on 16 vCPUs (AMD EPYC, Intel Xeon).", "a search for a fragment's poses with the learned potential PET-MAD (89 atoms): 481 s on 16 vCPUs (AMD EPYC).", "a search for a step's saddles with the learned potential PET-MAD, 2 runs (89 to 99 atoms): 1,391 to 2,299 s each on 16 vCPUs (AMD EPYC).", "a search for a fragment's poses among spectators with the learned potential PET-MAD (99 atoms): 520 s on 16 vCPUs (AMD EPYC).", "rev-vdW-DF2 search for a saddle and its ends in our DFT code, with the learned potential PET-MAD choosing the steps (99 atoms): 789 s on 16 vCPUs (Intel Xeon).", "r²SCAN+rVV10 single point on a slab in our DFT code, with a search for lower electronic states, 2 runs (94 to 99 atoms): 119 to 399 s each on 16 vCPUs (AMD EPYC, Intel Xeon).", "optB88-vdW single point on a slab in our DFT code, with a search for lower electronic states, 2 runs (94 to 99 atoms): 60 to 114 s each on 16 vCPUs (Intel Xeon).", "RPBE single point on a slab in our DFT code, with a search for lower electronic states, 2 runs (94 to 99 atoms): 30 to 41 s each on 16 vCPUs (AMD EPYC).", "rev-vdW-DF2 force constants of an adsorbate by finite differences in our DFT code (99 atoms): 359 s on 16 vCPUs (AMD EPYC)."]}